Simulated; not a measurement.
{"formula": "Mg2P2O7", "space_group": "C2/m", "property": "point defect", "of": {"defect": "interstitial Mg"}, "method": {"name": "HSE06 supercell at one k-point, with the atoms held where r²SCAN left them after a search in PBEsol, and corrected for its size", "program": "VASP 6.6.1, with our DFT code for the band gap and the permittivities, and pydefect 0.10.1 for the correction", "known_error": "This sort of defect wasn't checked systematically, but donors' levels deeper than 0.1 eV were 0.3 eV from measured ones on average, and anion vacancies' 0.5 eV."}, "notes": ["Charges from +2 to 0 were calculated, in a supercell of 88 atoms whose images lie 9.8 Å apart. There, at one mean-value k-point, away from Γ, VASP relaxed eight defect structures with PBEsol, and then, with r²SCAN, the best at each charge that the defect held. A relaxation stops, often at its first step in the second functional, once it is predicted to gain under 4 meV more in the first or 8 meV in the second, and that gain is counted. One that runs out of steps may have up to 50 meV left. The size correction (after Kumagai and Oba) uses a static permittivity of 6.1 to 11.6 by axis.", "Only its likeliest places were calculated, so a lower one may have been missed. Only the nearest neighbours are listed, so longer bonds may be left out.", "The remaining notes are on the crystal's structure and ground state.", "The gap in r²SCAN is typically 20 to 30% too narrow, by our tests."], "caution": "Some of these results are doubtful; see the notes after them.", "values": {"host_band_gap_eV": 7.5, "stable_charges": [2, 0], "further_charges_may_be_stable": true, "transition_levels": [{"charges": "+2/0", "above_valence_band_eV": 4.98, "below_conduction_band_eV": 2.51}]}, "structure": {"cell": {"a": 6.462, "b": 8.288, "c": 4.507, "beta": 103.66}, "sites": [["Mg", "4g", 0, 0.3121, 0], ["P", "4i", 0.2198, 0, 0.4065], ["O", "2c", 0, 0, 0.5], ["O", "4i", 0.3811, 0, 0.7131], ["O", "8j", 0.2264, 0.1524, 0.2203]], "relaxed_in": "r²SCAN", "starting_structure": "a calculated one from the Materials Project"}, "ground_state": {"method": "r²SCAN", "program": "our DFT code", "energy_above_hull_meV_per_atom": 0, "magnetic_order": "none"}, "notes_on_the_results": {"notes": ["VASP then ran HSE06 on three of the defect's structures and on the perfect cell, with the atoms held. Those are the states that were stable in r²SCAN or might become so, and the hybrid hasn't tested any other charge. The valence-band top is the perfect cell's highest level, moved by r²SCAN's step from its k-point to the true top, and the gap of 7.5 eV is HSE06's by our DFT code.", "As the Fermi level rises through the gap, the defect's charge goes from +2 to 0. (+2/0) lies 4.98 eV above the valence-band top and 2.51 eV below the conduction-band bottom. It takes more than one electron at once (negative U), and there the charge +1 lies 1.26 eV higher. No negative state was found to be stable in the gap.", "Counting from the valence-band top, the study from r²SCAN's energies, in the same gap, has (+2/0) at 4.94 eV.", "At a charge of +2, it has 6 O at 2.00 to 2.15 Å, and one Mg atom has moved 0.8 Å away from it. At a charge of 0, it has 4 O at 1.97 to 2.33 Å, and one O atom has moved 1.3 Å away from it.", "No run was made at a negative charge, since the search stops where PBEsol shows no level of the defect's own for more electrons, so such a state isn't ruled out.", "HSE06 often makes so wide a gap too narrow, by a few tenths of an eV or, in the widest, by over 2 eV, so levels may lie further from one edge or both than is given, and one just inside the true gap may be missed.", "Another form of this crystal is 4 meV per atom lower, so this one may be unstable to a distortion that this supercell can't hold."]}, "run_times": {"this_property": ["Our DFT code, r²SCAN single point (11 atoms, 80 k-points): 5 s on 4 vCPUs (AMD EPYC).", "Our DFT code, HSE06 single point with band energies (11 atoms, 48 k-points, bands at 2 k-points): 16 s on 16 vCPUs (AMD EPYC).", "Our DFT code, r²SCAN single point with band energies (11 atoms, 192 k-points, bands at 4 k-points): 6 s on 4 vCPUs (AMD EPYC).", "Our DFT code, r²SCAN DFPT Γ-point phonons, permittivity and Born charges with their ground state (11 atoms, 80 k-points, further k-points of its own for the field's response): 13 s on 16 vCPUs (AMD EPYC).", "pydefect, finite-size charge corrections, 10 runs: 2 to 4 s each on 4 vCPUs, summing to 28 s.", "Its runs, timed or not, include those on the perfect crystal, and the semilocal search for the defect's structures."]}}